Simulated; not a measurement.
{"formula": "Cs5TaO4Cl2", "space_group": "Amm2", "property": "spin–orbit splittings at the band edges", "method": {"name": "r²SCAN with spin–orbit coupling", "program": "dft", "known_error": "In our tests on 11 semiconductors with no atom heavier than tellurium, r²SCAN's split-off energies were typically 5% under the measured ones (in Carrier and Wei, arXiv:cond-mat/0403409), while its gaps are usually too narrow, and its spin splittings have had only one test against measurement (Sakano et al., arXiv:1205.3005)."}, "notes": ["The bands, and so the gap, were made self-consistent with spin–orbit coupling, with no atom moved.", "Coordinates of k are in the reciprocal axes of the conventional cell.", "The remaining notes are on the crystal's structure and ground state.", "In a wide-gap oxide of Ti, V, Nb, Ta, Mo or W, the gap in r²SCAN+rVV10 is typically 0 to 15% below the measured edge of absorption, by our tests."], "structure": {"cell": {"a": 9.183, "b": 10.878, "c": 7.029}, "sites": [["Cs", "2a", 0, 0, 0], ["Cs", "8f", 0.2939, 0.1781, 0.3676], ["Ta", "2b", 0.5, 0, 0.8746], ["O", "4c", 0.3363, 0, 0.0303], ["O", "4e", 0.5, 0.1393, 0.7195], ["Cl", "4d", 0, 0.1926, 0.6376]], "relaxed_in": "r²SCAN+rVV10", "starting_structure": "a calculated one from the Alexandria database"}, "values": {"r²SCAN_gap_without_the_coupling_eV": 4.5, "r²SCAN_gap_with_the_coupling_eV": 4.5, "valence_top_at": "near k = (0, 0.33, 0.33)", "conduction_bottom_at": "Γ", "valence_spin_splitting_meV": 1, "valence_spin_splitting_coefficient_α_eV_Å": "under 0.05", "conduction_spin_splitting_meV": 0, "conduction_spin_splitting_coefficient_α_eV_Å": "under 0.05"}, "ground_state": {"method": "r²SCAN+rVV10", "program": "dft", "energy_above_hull_meV_per_atom": 62, "magnetic_order": "none"}, "notes_on_the_results": {"notes": ["Without the coupling, the valence edge at the zone-boundary point k = (0, 0.5, 0.5) has three levels within 279 meV. With it, the second pair of levels there lies 199 meV lower than the first, and the third 281 meV lower. The closest fit to one threefold level has a split-off energy of 28 meV. That doesn't count as a value, since unrelated levels can fit so small an energy by chance.", "Without the coupling, the conduction edge isn't a threefold level that lies clear of the other bands, so it gets no split-off energy.", "Spins at the valence edge: the band's two branches lie within 1 meV of each other. Near the zone-boundary point k = (0, 0.5, 0.5) they have no splitting that is linear in k, or one with a coefficient under 0.05 eV Å. The fit gives about 0.025, which is too small to be resolved here.", "Spins at the conduction edge: the band's two branches lie within 1 meV of each other. Near Γ they have no splitting that is linear in k, or one with a coefficient under 0.05 eV Å. The fit gives about 0.048, which is too small to be resolved here."]}, "run_times": {"this_property": ["r²SCAN single point, 2 runs (12 atoms): 8 s (32 k-points) and 18 s (120 k-points) on 4 vCPUs (Intel Xeon).", "r²SCAN single point with band energies (12 atoms, 32 k-points, bands at 53 k-points): 15 s on 16 vCPUs (Intel Xeon).", "r²SCAN single point with band energies (12 atoms, 32 k-points, bands at 26 k-points): 17 s on 4 vCPUs (Intel Xeon).", "r²SCAN+SOC single point with band energies (12 atoms, 32 k-points, with a search for the band edges over many further k-points): 74 s on 16 vCPUs (Intel Xeon).", "Together these used 27 vCPU-minutes."]}}